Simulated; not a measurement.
{"formula": "SrZrO3", "space_group": "Pnma", "property": "an insulator's quasiparticle gap, as photoemission measures it", "method": {"name": "a repeat of G₀W₀, starting from the crystal as relaxed in r²SCAN", "program": "VASP 6.6.1", "settings": {"start": "r²SCAN"}, "as_run": ["G₀W₀ was repeated only on a coarser k-mesh and with the smaller bases, with no estimate of the repeat's own error. The corrections for finer meshes and for the largest basis are our DFT code's in both results, and are unchecked."], "by_quantity": ["band gap, least direct gap: G₀W₀ from r²SCAN"], "the_first_calculation_in_general": "One step of many-body perturbation theory corrects a starting functional's band edges for screened exchange and correlation. Excitons, phonons and spin–orbit coupling, which usually lower absorption edges, are left out. Started from r²SCAN it averaged 0.1 eV above 24 simple solids' measured gaps, and started from HSE06 0.3, scattering by 0.2. From r²SCAN, shallow filled d levels left gaps too narrow, by 1.4 eV in CuCl and 0.5 in ZnO, probably partly because our basis is incomplete. Our DFT code calculates the quasiparticle levels. Our own scripts extrapolate them in plane waves and k-points, interpolate the corrections onto the crystal's denser bands, and for heavy atoms may estimate spin–orbit coupling from its effect in r²SCAN."}, "notes": ["VASP repeated G₀W₀ from r²SCAN on the ground state's structure, with its own PAW files, on 2 k-points. VASP also repeated the runs that extrapolate the basis, up to a cutoff of 165 eV in the screening, on a coarse mesh. The corrections for finer meshes and higher cutoffs are our DFT code's."], "caution": "Some of these results are doubtful; see the notes after them.", "values": {"band_gap_by_G₀W₀_from_r²SCAN_in_eV": 5.89, "least_direct_gap_by_G₀W₀_from_r²SCAN_in_eV": 5.92, "excess_of_the_least_direct_gap_over_the_band_gap_by_G₀W₀_from_r²SCAN_in_eV": 0.03}, "structure": {"cell": {"a": 5.839, "b": 8.209, "c": 5.794}, "sites": [["Sr", "4c", 0.0303, 0.25, 0.4933], ["Zr", "4a", 0, 0, 0], ["O", "4c", 0.4814, 0.25, 0.5744], ["O", "8d", 0.2147, 0.5393, 0.7145]], "relaxed_in": "r²SCAN", "starting_structure": "a measured one from the Crystallography Open Database"}, "notes_on_the_results": {"notes": ["Band gap by G₀W₀: 5.89 eV with VASP's runs in place of those of our DFT code, against 5.90 from our DFT code alone. The least direct gap is 5.92 eV, against 5.93.", "G₀W₀ was repeated only on a coarser k-mesh and with the smaller bases, with no estimate of the repeat's own error. The corrections for finer meshes and for the largest basis are our DFT code's in both results, and are unchecked."]}, "run_times": {"this_calculation": ["VASP, G₀W₀@r²SCAN quasiparticle energies with their ground state, 2 runs (20 atoms, 2 k-points): 5.8 min (704 bands, 100 eV screening cutoff) and 6.0 min (752 bands, 105 eV screening cutoff) on 16 vCPUs (AMD EPYC).", "VASP, G₀W₀@r²SCAN quasiparticle energies with their ground state (20 atoms, 2 k-points, 1,440 bands, 165 eV screening cutoff): 12 min on 60 vCPUs (Intel Xeon).", "Together these used 16 vCPU-hours."]}}